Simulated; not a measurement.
{"material": "amorphous Cu₇₅Zr₂₅", "family": "amorphous metals", "design": {"base": "Cu", "second": "Zr", "second_percent": 25, "third": null, "third_percent": 0, "fourth": null, "fourth_percent": 0}, "nominal_atomic_percent": {"Cu": 75.0, "Zr": 25.0}, "method": "One cell of this glass, which learned potentials quenched from the melt and DFT then relaxed. One cell's values scatter about the glass's. So fast a quench leaves more disorder than a real glass has, and the composition may really crystallise or unmix. VASP then calculated the cells in r²SCAN at one k-point, without spin. A cell counts as relaxed if no force is over 0.15 eV/Å. For the moduli, our DFT code relaxed the atoms of this cell further, to a tolerance of 0.01 eV/Å, in r²SCAN at one k-point, at VASP's volume and with spin treated as in VASP. No atom moved by more than 0.02 Å. Our DFT code then relaxed the atoms again under each of six strains, at ±1%. A cell gives no moduli if an atom then moves by over 0.15 Å. One k-point is coarse for a metal, so a finer mesh could move the moduli either way. The moduli are Voigt's averages, an upper bound. Neighbours are counted within the mean of their solid-angle shells, and their means are over the atoms. The mean bond length averages each kind of bond's median. The formation energy is from the elements' crystals and molecules, whose runs had their own cutoff and k-meshes, with no correction.", "check_against_measurements": {"summary": "Against measurements on amorphous metals, this method's mean error, and its root-mean-square error in a change, were: density 3% high and 9% (31 cases); Young's modulus 9% low and 17% (58 cases, and 2 with no value). Over amorphous materials of all sorts, they were 1% high and 2% for 50 bond lengths, and 1% high and 13% for 53 coordination numbers. No formation energy or thermal conductivity was compared. Magnetisations were compared almost only for alloys rich in Fe, Co and Ni. The spins start parallel, so a dilute alloy can keep a moment here and really be no ferromagnet, as Co₄₅Y₅₅ did, with 0.12 T. Moduli for which DFT relaxed the atoms under strain, as here, weren't compared with measurements. In those that were, a learned potential proposed how the atoms shift, which relaxes them less fully, and so gives stiffer values. So this record's method is probably further below measured moduli, on average, than that comparison shows.", "properties": {"density": {"bar": "missed, with an error in a change of 9%, against a bar of 5.5% and 80% for predicting no change", "least_change_taken_as_resolved": "10%"}, "Young's modulus": {"bar": "unchecked", "least_change_taken_as_resolved": "22%"}}}, "known_limit": "The mean bond length averages each kind of bond's median length, by their numbers. So it isn't a true mean, and can't show a tail of long bonds.", "atoms_in_the_cell": {"Cu": 74, "Zr": 25}, "density_g_per_cm3": 8.109, "youngs_modulus_gpa": 86.541, "mean_coordination": 12.04, "mean_bond_length_angstrom": 2.708, "formation_energy_ev_per_atom": -0.077, "bulk_modulus_gpa": 137.29, "shear_modulus_gpa": 31.02, "failures": [], "structure_from_the_learned_potential": {"cubic_cell_side_angstrom": 11.242, "positions_angstrom": {"Cu": [[2.647, 10.833, 7.451], [4.615, 0.294, 5.838], [6.438, 6.561, 1.215], [5.738, 6.789, 8.255], [10.433, 10.148, 8.368], [2.301, 8.421, 6.499], [4.775, 0.7, 8.207], [8.501, 0.424, 0.761], [7.006, 8.649, 9.045], [8.259, 4.185, 6.707], [0.316, 11.179, 3.766], [9.082, 7.946, 5.255], [0.52, 10.364, 6.183], [4.127, 4.786, 8.087], [4.794, 2.66, 3.828], [10.21, 10.077, 10.908], [10.622, 3.616, 10.498], [3.387, 7.205, 8.729], [11.006, 1.675, 5.452], [7.372, 6.544, 10.138], [9.82, 10.265, 2.279], [2.794, 4.151, 3.31], [2.87, 8.647, 2.846], [1.069, 3.972, 5.193], [7.994, 2.349, 8.305], [10.697, 6.116, 8.828], [9.604, 3.365, 1.594], [7.443, 10.733, 2.801], [2.705, 7.476, 11.168], [6.964, 3.626, 4.524], [7.741, 4.969, 2.553], [8.792, 4.533, 9.319], [9.51, 0.749, 7.267], [9.789, 6.383, 3.369], [6.658, 1.099, 4.544], [8.314, 9.394, 7.139], [3.27, 9.64, 9.63], [8.537, 2.449, 10.746], [7.153, 4.343, 0.157], [10.345, 1.284, 9.559], [9.454, 1.367, 3.14], [5.089, 8.196, 10.581], [10.463, 5.86, 5.809], [1.349, 2.28, 10.172], [5.987, 0.076, 0.867], [5.217, 4.187, 1.699], [3.928, 6.679, 1.919], [0.642, 2.476, 3.19], [1.142, 11.03, 9.924], [2.269, 11.23, 2.546], [2.664, 6.592, 4.4], [6.045, 5.247, 6.432], [7.92, 5.826, 4.897], [8.52, 2.057, 5.638], [0.164, 7.268, 11.044], [6.534, 9.944, 5.099], [6.545, 4.419, 8.741], [10.08, 8.038, 1.695], [3.58, 3.284, 10.215], [5.257, 8.683, 1.806], [2.993, 4.737, 0.94], [3.614, 4.218, 5.649], [6.563, 7.657, 5.881], [3.7, 10.279, 0.706], [4.177, 6.758, 6.353], [9.426, 8.148, 9.593], [0.864, 3.695, 1.133], [2.651, 10.136, 4.849], [3.359, 0.79, 10.169], [10.78, 8.1, 6.929], [6.998, 0.292, 6.939], [4.604, 8.423, 4.546], [5.524, 10.493, 9.967], [0.643, 0.935, 7.754]], "Zr": [[9.374, 5.833, 0.473], [1.699, 5.83, 6.939], [9.773, 3.871, 4.21], [4.955, 9.304, 7.373], [7.061, 2.284, 2.122], [8.061, 11.081, 9.38], [4.853, 5.582, 10.542], [2.663, 2.576, 7.843], [5.893, 2.09, 10.252], [3.296, 2.086, 1.395], [10.726, 3.475, 7.618], [8.41, 6.655, 7.57], [1.092, 6.136, 2.22], [1.115, 9.389, 1.088], [1.57, 5.121, 9.983], [1.089, 8.453, 8.958], [7.483, 8.024, 3.251], [2.47, 1.609, 4.88], [11.14, 1.121, 0.984], [0.352, 8.397, 4.272], [5.261, 5.666, 3.929], [4.771, 10.918, 3.218], [9.159, 10.671, 4.943], [5.728, 2.663, 6.69], [7.697, 9.014, 0.441]]}}, "structure_relaxed_by_dft": {"cubic_cell_side_angstrom": 11.266, "positions_angstrom": {"Cu": [[2.645, 10.862, 7.489], [4.635, 0.355, 5.845], [6.442, 6.573, 1.249], [5.73, 6.847, 8.281], [10.322, 10.087, 8.366], [2.277, 8.447, 6.507], [4.821, 0.686, 8.226], [8.636, 0.478, 0.797], [7.016, 8.696, 9.105], [8.301, 4.249, 6.716], [0.309, 11.259, 3.779], [9.099, 7.966, 5.26], [0.545, 10.437, 6.184], [4.143, 4.795, 8.104], [4.832, 2.679, 3.859], [10.234, 10.079, 10.937], [10.604, 3.592, 10.49], [3.379, 7.188, 8.736], [11.044, 1.672, 5.475], [7.364, 6.565, 10.18], [9.87, 10.257, 2.323], [2.863, 4.164, 3.349], [2.896, 8.629, 2.858], [1.076, 3.954, 5.242], [7.975, 2.386, 8.306], [10.735, 6.115, 8.719], [9.629, 3.308, 1.537], [7.55, 10.803, 2.813], [2.73, 7.4, 11.148], [7.021, 3.638, 4.553], [7.771, 5.0, 2.56], [8.822, 4.57, 9.314], [9.511, 0.766, 7.346], [9.827, 6.477, 3.375], [6.723, 1.145, 4.564], [8.202, 9.43, 7.138], [3.231, 9.602, 9.681], [8.468, 2.452, 10.729], [7.173, 4.36, 0.195], [10.311, 1.191, 9.681], [9.49, 1.385, 3.19], [5.092, 8.162, 10.571], [10.452, 5.85, 5.9], [1.247, 2.226, 10.107], [6.109, 0.112, 0.834], [5.196, 4.162, 1.697], [3.928, 6.638, 1.912], [0.663, 2.525, 3.184], [1.083, 10.988, 9.906], [2.302, 11.169, 2.599], [2.673, 6.624, 4.408], [6.074, 5.305, 6.456], [7.949, 5.854, 4.889], [8.579, 2.095, 5.686], [0.193, 7.226, 11.069], [6.547, 10.023, 5.14], [6.588, 4.474, 8.757], [10.175, 8.094, 1.647], [3.42, 3.245, 10.277], [5.21, 8.677, 1.745], [2.984, 4.703, 0.958], [3.631, 4.235, 5.688], [6.585, 7.701, 5.881], [3.772, 10.436, 0.704], [4.193, 6.797, 6.343], [9.461, 8.084, 9.732], [0.857, 3.665, 1.074], [2.755, 10.136, 4.885], [3.278, 0.754, 10.11], [10.84, 8.172, 6.846], [7.016, 0.336, 6.973], [4.67, 8.421, 4.505], [5.465, 10.495, 10.02], [0.616, 0.942, 7.815]], "Zr": [[9.388, 5.855, 0.481], [1.711, 5.847, 6.956], [9.819, 3.924, 4.192], [4.922, 9.326, 7.345], [7.088, 2.316, 2.136], [7.959, 11.19, 9.459], [4.885, 5.526, 10.575], [2.707, 2.538, 7.814], [5.782, 2.165, 10.25], [3.274, 2.032, 1.462], [10.731, 3.448, 7.609], [8.402, 6.726, 7.608], [1.105, 6.122, 2.221], [1.238, 9.375, 0.978], [1.555, 5.136, 10.014], [1.054, 8.423, 8.957], [7.449, 8.117, 3.268], [2.496, 1.62, 4.853], [11.261, 1.024, 1.083], [0.39, 8.492, 4.193], [5.283, 5.642, 3.936], [4.876, 10.934, 3.196], [9.199, 10.709, 5.024], [5.742, 2.706, 6.731], [7.709, 9.008, 0.459]]}}, "run_times": ["tight r²SCAN relaxation in our DFT code, 6 runs (99 to 101 atoms): 27 to 63 s each on 16 vCPUs (AMD EPYC, Intel Xeon).", "r²SCAN relaxations in our DFT code at a strain of each sign, 20 runs (99 to 101 atoms): 52 to 172 s each on 16 vCPUs (AMD EPYC, Intel Xeon)."]}